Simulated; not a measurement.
{"material": "amorphous SiO₂/largely crystalline HfO₂ with an oxide layer of 50% La and 50% Pa", "family": "dipole layers between amorphous silica and largely crystalline hafnia", "design": {"dopant": "La", "codopant": "Pa", "share": 50}, "added_cations_1e14_per_cm2": {"La": 3.63, "Pa": 3.63}, "method": "Learned potentials made this structure. NEP89 quenched the two films, and PET-MAD relaxed them, and then, with every mass set to 25 u, melted the middle of the stack at 5000 K, held it at 3200 K for 4.5 ps, cooled it to 1400 K in 9 ps and then to 100 K, and relaxed it. r²SCAN at 500 eV (PAW, Γ point, dipole correction) then relaxed it for up to 12 steps, towards 0.12 eV/Å. Atoms tagged 0 stayed where the potentials put them, and those tagged 2 moved as one body. The undoped stacks' and crystalline oxides' values were calculated beforehand in the DFT code, with the same PAW files. A threshold shift is the vacuum step of a blank, which is the same stack with a layer of HfO₂, less this stack's.", "check_against_measurements": "This method missed its check: for six elements, differences between mean shifts were 0.32 V off, where 0.25 was allowed and predicting no change gives 0.44. That supports a large change's direction, and not its size. The other quantities are unchecked. No measured shift was compared for Pa.", "limits": "There is no silicon channel, gate metal or fixed charge, and the layer was put at the interface by hand. The potentials have no explicit long-range electrostatics. PET-MAD's energies favour large dipoles more than r²SCAN's do, so it probably exaggerates differences between layers. The slab's free faces can set its gap. The melt's height is fixed by an assumed volume for each oxide, which the added thickness mostly repeats.", "note": "This is one small glass. Its step scatters from glass to glass by 0.6 to 1.2 V, depending on the layer, so only the mean of many is a prediction. A state's shares are as the DFT code divides it among the atoms, and another division would give other shares.", "zero_of_the_shifts": "The blank only adds HfO₂ to HfO₂, which should shift nothing, yet its vacuum step lies 0.26 ± 0.05 V from that of the stack with no layer, for an unknown cause. So the zero of these shifts is unsure by about that much, and those from the blank were mostly more negative than the measured ones.", "threshold_shift_of_all_cells_V": {"mean": -0.387, "standard_error": 0.07, "cells": 128, "mean_from_the_stack_with_no_layer": -0.122}, "r2SCAN": {"vacuum_step_hafnia_less_silica_eV": -0.368, "slab_gap_eV": 2.392, "highest_filled_state_shares": {"Si": 0.01, "O": 0.93, "Hf": 0.03, "La": 0.02, "Pa": 0.01}, "lowest_empty_state_shares": {"Si": 0.0, "O": 0.1, "Hf": 0.0, "La": 0.0, "Pa": 0.89}, "threshold_shift_V": -1.172, "largest_force_left_eV_per_angstrom": 0.213, "dopants": {"La": {"effective_coordination_number": 5.49, "oxygen_bond_angstrom": 2.437, "share_of_its_oxygens_on_Si": 0.53, "share_of_its_oxygens_on_Hf": 0.29}, "Pa": {"effective_coordination_number": 5.49, "oxygen_bond_angstrom": 2.16, "share_of_its_oxygens_on_Si": 0.29, "share_of_its_oxygens_on_Hf": 0.57}}, "Si_O_Si_bridges": 40, "oxygens_on_one_Si": 16, "O_O_bonds": 0}, "structure_from_the_learned_potentials": {"cell_angstrom": [10.5, 10.5, 30.0], "elements": "Si O Si O O O O Si Si Si O Si Si O O O O O Si O O O Si Si O O Si O O Si Si O Si O O O O O Si O O Si O O O O O Si Si O O O O Si Si O O O O O O Si Si O O O O Si O Si O O O Hf Hf O Hf Hf O Hf Hf O O O O O O O O O Hf Hf Hf O O O O O O O Hf Hf Hf Hf O O O O Hf O O O Hf O O Hf O O O O O Hf O O O O O Hf O O O O Hf O Hf Hf Hf Hf O O O O O Hf La O Pa O La Pa O O O O O La O Pa Pa O O O O O O O O La", "tags": "111110010000110110011101010101100001001110000101001011000001110010111011222111211211211111222111121211121212111112122212112122121112111112111221111111111111111111111111", "positions_angstrom": [[6.625, 6.888, 9.854], [8.244, 9.616, 12.573], [0.293, 6.934, 12.184], [4.653, 3.529, 12.528], [7.114, 0.475, 9.776], [4.228, 0.771, 6.108], [3.615, 0.023, 8.462], [0.137, 5.203, 9.764], [8.544, 1.323, 6.224], [1.654, 8.799, 6.728], [7.317, 7.693, 6.205], [6.32, 3.353, 6.26], [4.639, 7.311, 14.596], [7.107, 3.226, 10.231], [10.498, 6.438, 8.649], [6.925, 3.967, 17.079], [9.228, 4.49, 10.085], [3.289, 8.769, 6.559], [4.272, 9.977, 7.077], [4.817, 9.946, 10.958], [0.697, 2.276, 13.819], [1.984, 9.935, 15.849], [1.027, 1.058, 5.939], [5.836, 3.049, 9.272], [3.034, 5.487, 8.125], [5.072, 4.428, 9.162], [7.544, 6.204, 6.847], [7.288, 8.268, 10.383], [8.376, 9.32, 8.088], [5.092, 2.13, 13.232], [7.892, 4.391, 11.051], [3.107, 3.1, 7.234], [0.102, 6.146, 7.069], [7.594, 2.522, 5.675], [7.888, 10.376, 5.808], [9.28, 1.678, 11.843], [9.104, 5.886, 6.54], [1.35, 9.315, 8.27], [3.23, 4.28, 12.151], [10.432, 6.586, 13.71], [3.846, 1.144, 13.604], [2.081, 4.222, 7.769], [1.308, 1.248, 7.544], [0.946, 4.78, 6.762], [2.177, 1.953, 5.161], [1.531, 0.043, 12.88], [8.712, 1.345, 7.868], [5.799, 0.703, 10.687], [7.343, 9.203, 6.808], [6.665, 4.953, 6.267], [6.036, 8.03, 15.072], [1.139, 9.95, 5.681], [4.951, 1.875, 9.941], [4.051, 5.61, 9.454], [8.544, 0.18, 8.992], [5.803, 9.532, 7.2], [6.145, 2.661, 7.738], [0.892, 7.412, 6.419], [7.179, 6.339, 8.426], [6.994, 5.757, 10.948], [1.15, 4.014, 9.146], [6.391, 9.079, 16.286], [2.012, 0.276, 8.656], [4.918, 3.121, 5.423], [0.658, 5.64, 11.226], [10.025, 1.533, 5.579], [8.962, 2.768, 15.559], [8.6, 8.916, 11.192], [5.101, 5.856, 14.147], [3.613, 2.255, 5.934], [4.968, 6.973, 9.624], [6.1, 1.274, 12.209], [2.122, 9.773, 22.99], [9.128, 8.102, 24.121], [0.389, 5.665, 22.512], [9.047, 4.677, 18.765], [9.139, 2.772, 21.889], [0.387, 5.679, 18.447], [9.138, 4.676, 23.018], [3.089, 8.832, 17.048], [5.653, 8.1, 20.398], [7.379, 6.857, 24.248], [3.563, 7.313, 15.84], [7.426, 1.201, 21.698], [5.626, 1.709, 23.695], [0.452, 3.932, 17.269], [7.446, 9.022, 20.787], [2.472, 4.87, 13.411], [3.986, 8.292, 13.414], [3.847, 1.203, 21.709], [3.869, 0.374, 23.528], [7.37, 0.373, 23.539], [5.626, 8.11, 24.114], [5.645, 9.968, 19.41], [3.874, 3.74, 21.502], [0.498, 9.106, 20.67], [2.07, 4.602, 19.078], [3.881, 9.296, 24.831], [7.476, 10.118, 15.652], [9.129, 1.706, 23.711], [0.388, 0.52, 19.71], [2.131, 1.076, 14.691], [3.91, 0.472, 19.794], [3.889, 5.668, 22.511], [3.786, 6.384, 20.623], [2.128, 1.71, 23.693], [7.394, 6.488, 20.434], [2.117, 7.203, 22.314], [3.869, 5.606, 18.738], [0.435, 6.467, 20.498], [3.927, 4.035, 17.444], [9.38, 7.248, 18.53], [2.12, 2.781, 21.896], [5.639, 4.682, 23.008], [5.613, 1.983, 20.001], [0.368, 0.372, 23.538], [5.619, 7.202, 22.308], [3.878, 6.855, 24.251], [9.159, 9.978, 19.227], [0.374, 9.292, 24.839], [2.278, 2.585, 15.904], [7.418, 0.437, 19.791], [7.368, 9.294, 24.839], [3.856, 9.022, 20.83], [2.138, 4.68, 23.009], [0.379, 6.851, 24.258], [7.398, 3.759, 21.503], [7.394, 5.666, 22.51], [0.377, 3.758, 21.488], [2.099, 1.89, 19.919], [9.428, 10.048, 10.203], [5.627, 9.774, 22.979], [5.536, 2.879, 18.136], [0.351, 1.194, 21.694], [2.194, 2.82, 17.923], [9.226, 8.098, 20.361], [5.637, 2.81, 21.919], [2.125, 8.105, 24.119], [2.354, 3.01, 11.563], [7.299, 8.239, 17.36], [9.178, 1.988, 19.869], [9.131, 7.198, 22.313], [9.122, 9.769, 22.993], [2.18, 8.006, 20.373], [9.37, 7.886, 16.044], [9.58, 7.651, 11.387], [0.646, 1.884, 11.68], [0.447, 1.432, 17.883], [6.953, 4.677, 14.569], [9.056, 2.684, 17.561], [0.54, 6.459, 16.606], [2.324, 9.826, 18.932], [8.186, 6.015, 16.21], [3.406, 5.345, 10.914], [5.637, 4.597, 19.233], [8.051, 1.021, 13.872], [7.226, 1.522, 18.008], [3.021, 9.37, 11.92], [7.345, 5.947, 18.245], [3.904, 1.552, 18.05], [4.905, 9.563, 16.819], [2.438, 7.236, 18.469], [8.136, 4.1, 12.601], [1.608, 7.9, 11.946], [1.808, 0.512, 10.222], [5.313, 7.12, 18.612], [6.097, 2.431, 14.447], [0.873, 4.639, 14.93]]}, "structure_after_r2SCAN": {"cell_angstrom": [10.5, 10.5, 30.0], "elements": "Si O Si O O O O Si Si Si O Si Si O O O O O Si O O O Si Si O O Si O O Si Si O Si O O O O O Si O O Si O O O O O Si Si O O O O Si Si O O O O O O Si Si O O O O Si O Si O O O Hf Hf O Hf Hf O Hf Hf O O O O O O O O O Hf Hf Hf O O O O O O O Hf Hf Hf Hf O O O O Hf O O O Hf O O Hf O O O O O Hf O O O O O Hf O O O O Hf O Hf Hf Hf Hf O O O O O Hf La O Pa O La Pa O O O O O La O Pa Pa O O O O O O O O La", "tags": "111110010000110110011101010101100001001110000101001011000001110010111011222111211211211111222111121211121212111112122212112122121112111112111221111111111111111111111111", "positions_angstrom": [[6.679, 6.962, 9.855], [8.588, 9.606, 12.642], [0.474, 7.222, 11.876], [4.798, 3.78, 12.459], [7.132, 0.515, 9.784], [4.228, 0.771, 6.108], [3.615, 0.023, 8.462], [0.199, 5.263, 9.761], [8.544, 1.323, 6.224], [1.654, 8.799, 6.728], [7.317, 7.693, 6.205], [6.32, 3.353, 6.26], [4.68, 7.744, 14.587], [7.166, 3.308, 10.125], [10.498, 6.438, 8.649], [7.13, 4.722, 16.747], [9.358, 4.478, 10.153], [3.289, 8.769, 6.559], [4.272, 9.977, 7.077], [4.885, 10.054, 11.038], [0.507, 2.601, 13.501], [1.981, 10.519, 15.558], [1.027, 1.058, 5.939], [5.844, 3.107, 9.248], [3.034, 5.487, 8.125], [5.108, 4.494, 9.107], [7.544, 6.204, 6.847], [7.308, 8.34, 10.443], [8.376, 9.32, 8.088], [5.22, 2.376, 13.192], [7.941, 4.425, 10.991], [3.107, 3.1, 7.234], [0.102, 6.146, 7.069], [7.594, 2.522, 5.675], [7.888, 10.376, 5.808], [9.359, 1.819, 11.419], [9.104, 5.886, 6.54], [1.35, 9.315, 8.27], [3.345, 4.475, 12.114], [10.598, 7.092, 13.422], [3.903, 1.443, 13.483], [2.081, 4.222, 7.769], [1.308, 1.248, 7.544], [0.946, 4.78, 6.762], [2.177, 1.953, 5.161], [1.509, 0.451, 12.728], [8.712, 1.345, 7.868], [5.853, 0.802, 10.714], [7.343, 9.203, 6.808], [6.665, 4.953, 6.267], [6.033, 8.648, 14.694], [1.139, 9.95, 5.681], [4.974, 1.952, 9.961], [4.108, 5.693, 9.391], [8.544, 0.18, 8.992], [5.803, 9.532, 7.2], [6.145, 2.661, 7.738], [0.892, 7.412, 6.419], [7.179, 6.339, 8.426], [7.088, 5.818, 10.944], [1.17, 4.015, 9.166], [6.45, 9.739, 15.852], [2.012, 0.276, 8.656], [4.918, 3.121, 5.423], [0.81, 5.768, 11.158], [10.025, 1.533, 5.579], [9.118, 3.545, 15.242], [8.697, 8.976, 11.182], [5.122, 6.31, 14.088], [3.613, 2.255, 5.934], [5.04, 7.039, 9.561], [6.212, 1.47, 12.185], [2.249, 10.666, 22.578], [9.255, 8.994, 23.708], [0.516, 6.558, 22.1], [9.147, 5.541, 18.342], [9.266, 3.674, 21.505], [0.513, 6.565, 18.02], [9.264, 5.568, 22.605], [3.186, 9.602, 16.799], [5.75, 8.984, 20.013], [7.505, 7.749, 23.836], [3.878, 7.735, 16.038], [7.546, 2.106, 21.297], [5.753, 2.602, 23.282], [0.559, 4.719, 16.962], [7.563, 9.886, 20.391], [2.565, 5.117, 13.314], [3.702, 8.604, 13.555], [3.977, 2.113, 21.31], [3.996, 1.266, 23.115], [7.497, 1.266, 23.126], [5.752, 9.002, 23.701], [5.767, 10.846, 19.007], [4.005, 4.638, 21.103], [0.644, 9.983, 20.245], [2.239, 5.489, 18.606], [4.007, 10.188, 24.418], [7.589, 10.703, 15.209], [9.255, 2.598, 23.298], [0.49, 1.376, 19.34], [2.096, 1.655, 14.453], [4.053, 1.347, 19.412], [4.015, 6.561, 22.098], [3.878, 7.253, 20.157], [2.254, 2.602, 23.28], [7.54, 7.362, 20.012], [2.244, 8.095, 21.901], [3.97, 6.532, 18.128], [0.542, 7.344, 20.097], [4.033, 4.817, 16.974], [9.463, 8.078, 18.118], [2.254, 3.679, 21.496], [5.766, 5.575, 22.595], [5.726, 2.883, 19.604], [0.494, 1.264, 23.125], [5.746, 8.094, 21.896], [4.005, 7.747, 23.839], [9.268, 10.844, 18.866], [0.501, 10.184, 24.426], [2.268, 3.221, 15.546], [7.528, 1.281, 19.42], [7.494, 10.187, 24.426], [3.967, 9.925, 20.457], [2.264, 5.572, 22.596], [0.505, 7.743, 23.845], [7.525, 4.66, 21.089], [7.52, 6.558, 22.098], [0.503, 4.65, 21.075], [2.226, 2.75, 19.511], [9.466, 10.085, 10.159], [5.754, 10.667, 22.566], [5.648, 3.72, 17.737], [0.471, 2.096, 21.293], [2.336, 3.654, 17.559], [9.351, 8.957, 19.935], [5.762, 3.707, 21.527], [2.251, 8.998, 23.706], [2.498, 3.15, 11.567], [7.372, 8.886, 16.902], [9.304, 2.852, 19.482], [9.258, 8.091, 21.9], [9.249, 10.662, 22.58], [2.311, 8.848, 19.995], [9.425, 8.515, 15.224], [9.659, 7.675, 11.067], [0.678, 2.281, 11.368], [0.531, 2.235, 17.511], [7.004, 5.121, 14.362], [9.164, 3.526, 17.3], [0.611, 7.203, 16.142], [2.54, 10.654, 18.492], [8.263, 6.705, 15.658], [3.465, 5.476, 10.841], [5.725, 5.531, 18.693], [8.342, 1.661, 13.647], [7.358, 2.323, 17.637], [3.017, 9.768, 11.994], [7.479, 6.85, 17.832], [4.042, 2.376, 17.645], [4.992, 10.304, 16.358], [2.382, 8.084, 18.09], [8.192, 4.074, 12.524], [1.722, 8.206, 11.53], [1.83, 0.667, 10.184], [5.436, 8.047, 18.27], [6.213, 2.767, 14.382], [0.748, 5.118, 14.637]]}, "run_times": ["melt and quench of 2 cells with the learned potential PET-MAD, 64 runs (168 atoms): 1,933 to 6,230 s each on 4 vCPUs (AMD EPYC, Intel Xeon).", "r²SCAN relaxation, 128 runs (168 atoms): 371 to 2,107 s each on 16 vCPUs (AMD EPYC, Intel Xeon).", "HSE06 single point, 4 runs (168 atoms): 621 to 896 s each on 16 vCPUs (AMD EPYC, Intel Xeon)."]}